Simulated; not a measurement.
{"formula": "Nb2PdSe2S4", "space_group": "C2/m", "property": "Seebeck coefficient against doping and temperature", "of": {"carriers": "holes"}, "method": {"name": "Boltzmann equation at a constant relaxation time, on HSE06's bands with spin–orbit coupling, as our own script fitted them to its levels and r²SCAN's", "program": "The DFT code and BoltzTraP2 26.3.1", "known_error": "In our tests on five undoped semimetals at 300 K, it had the wrong sign in two, and missed the measured coefficients by 8 to 79 μV/K, while it gave another, Fe₂VAl, a false gap of about 1 eV. In later tests with the DFT code on ScAs and WSi₂, whose bands overlap by over 1 eV, it had the right signs, and missed their small coefficients by up to 7 μV/K. Our only test on a doped crystal whose bands overlap by over 0.1 eV in r²SCAN was Cu₃SbSe₄, which is really a semiconductor, and there it missed measured coefficients by up to 370 μV/K."}, "notes": ["BoltzTraP2 interpolated the bands from 561 k-points that symmetry leaves distinct, and misses further points near the edges by about 6 meV.", "Each mass is that of one parabolic band with as many holes and the same conductivity or Seebeck coefficient. Those are of the holes alone, and count the undoped crystal's own among them. The Seebeck mass is null where no such band was found.", "While one sign of carrier conducts, the coefficient depends on how the relaxation time changes with energy, and not on its length. The second set of values has scattering in proportion to the density of states, which in doped crystals missed measurements by more, nearly always falling short, and sometimes had the wrong sign. Among undoped semimetals it had the measured sign in CoSi, NbP, NbAs, TaAs and ScAs, but on r²SCAN's bands not in Fe₂VAl.", "Doping only moves the Fermi level in the static crystal's bands, which is crude at 10²¹ per cm³. Phonon drag and polarons are left out, and whether the crystal can be so doped or so heated isn't calculated."], "caution": "Some of these results are doubtful; see the notes after them.", "structure": {"cell": {"a": 12.221, "b": 3.307, "c": 9.982, "beta": 115}, "sites": [["Pd", "2a", 0, 0, 0], ["Nb", "4i", 0.3183, 0, 0.707], ["Se", "4i", 0.0026, 0, 0.2473], ["S", "4i", 0.2097, 0, 0.1251], ["S", "4i", 0.3334, 0, 0.4544]], "relaxed_in": "r²SCAN+rVV10", "starting_structure": "a calculated one from the Open Quantum Materials Database"}, "values": {"seebeck_coefficient_microvolt_per_K": null}, "ground_state": {"method": "r²SCAN+rVV10", "program": "dft", "energy_above_hull_meV_per_atom": 0, "magnetic_order": "none"}, "notes_on_the_results": {"notes": ["The fit to HSE06's levels misses by more than our check allows. So the figures are only a guide, and aren't counted as this crystal's values.", "The bands are r²SCAN's, corrected by a fit to HSE06's own levels at 66 k-points. Near the edges the fit misses a point that is left out of it by about 33 meV, on average.", "The bands have an overlap of 0.53 eV, against an overlap of 0.52 eV in r²SCAN with spin–orbit coupling. A narrow gap or an overlap can change much with the method, and these results with it. HSE06 was made self-consistent on a thin k-mesh, which can widen a narrow gap by about 0.05 eV.", "Within 0.3 eV of their top, the valence bands have maxima at the zone-boundary point k = (0, 0, 0.5) (one valley). Here k is in the reciprocal axes of the conventional cell. Valleys with a barrier of under 15 meV between them count as one.", "If the real crystal has a gap, even HSE06 may leave it too narrow or closed, since the structure was relaxed without one, which can move the bonds that set it.", "The undoped crystal's own electrons and holes change the coefficient by 10 μV/K or more up to 10²⁰ per cm³ at 300 K, up to 10²⁰ at 600 K and up to 10²¹ at 900 K, and the second set's often at heavier doping and lower temperature too. Those values, of which some even have their sign reversed, hang on the overlap, and on giving electrons and holes the same relaxation time.", "The undoped values hang on the overlap, and the coefficient above all on the assumption that electrons and holes have the same relaxation time. At 600 and 900 K the two sets disagree even in its sign, so the bands alone don't settle it.", "The values without an axis are for grains of all orientations side by side. In so low a symmetry the axes are the conductivity's principal ones, which are found anew at each doping and temperature. It can conduct under 5% as well along the third as it does at best, so the coefficient there is of little use, and a few carriers of the other sign can set it.", "No doping that was calculated gives the coefficient the carriers' own sign, so they have no power factor."]}, "run_times": {"this_property": ["r²SCAN single point (9 atoms, 54 k-points): 27 s on 4 vCPUs (Intel Xeon).", "r²SCAN single point (9 atoms, 480 k-points): 18 s on 16 vCPUs (Intel Xeon).", "r²SCAN single point with band energies, 3 runs (9 atoms, 288 k-points): from 7 s (bands at 73 k-points) to 22 s (bands at 1,216 k-points) on 16 vCPUs, summing to 39 s.", "r²SCAN single point with band energies (9 atoms, 288 k-points, bands at 25 k-points): 29 s on 4 vCPUs (Intel Xeon).", "r²SCAN+SOC single point with band energies, 10 runs (9 atoms, 400 k-points): from 20 s (bands at 4 k-points) to 63 s (bands at 96 k-points) on 16 vCPUs, summing to 6.2 min.", "Gaussian-process model of a hybrid's correction to the bands, 5 runs: 1 to 2 s each on 4 vCPUs (AMD EPYC), summing to 7 s.", "HSE06+SOC single point with band energies, 4 runs (9 atoms, 30 k-points, light settings): from 73 s (bands at 12 k-points) to 2.9 min (bands at 18 k-points) on 16 vCPUs, summing to 6.7 min.", "BoltzTraP2, band interpolation and Boltzmann transport (9 atoms, 7 bands, 561 irreducible k-points): 33 s on 4 vCPUs (AMD EPYC).", "BoltzTraP2, band interpolation and search for valleys (9 atoms, 7 bands, 561 irreducible k-points): 26 s on 4 vCPUs (AMD EPYC).", "Together these used 3.8 vCPU-hours."]}}